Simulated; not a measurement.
{"formula": "Sr3Au3Zn2", "space_group": "Cmcm", "property": "optical response and colour of a metal", "method": {"name": "r²SCAN", "program": "dft", "known_error": "In our tests on 21 metals, its reflectance near 633 nm missed the measured one by 4 percentage points in the median, but by 19 to 28 in copper, TiN and AuAl₂, and in an earlier test by 38 in VN."}, "notes": ["The spectrum is that of independent particles, without local fields or spin–orbit coupling. The free electrons' damping isn't calculated, but taken as 0.1 eV. The transitions between bands are smeared by 0.1 eV, and their lifetimes, which would smooth peaks and dips, are left out.", "A reflectance is a flat surface's at normal incidence, and the colour is that of its mirror reflection in daylight. They and ε are means over polarisations. The film is free-standing and has that mean ε, and the sunlight is AM1.5G. The sphere is far smaller than the wavelength, and a value for a range is a mean over photon energy.", "r²SCAN puts the filled d bands of Au too high, so any transitions from them begin too low, in a true metal by some tenths of an eV.", "The lowest plasmon is taken as the first energy at which ε₁ rises through zero with an ε₂ under 2, or under 5 if that zero is sharp. The strongest peak of energy loss can lie far higher."], "caution": "The crystal's structure or ground state is in some doubt; see the notes after the results.", "structure": {"cell": {"a": 4.591, "b": 11.319, "c": 15.585}, "sites": [["Sr", "4c", 0, 0.1232, 0.25], ["Sr", "8f", 0, 0.4108, 0.1044], ["Au", "4c", 0, 0.8224, 0.25], ["Au", "8f", 0, 0.1216, 0.0416], ["Zn", "8f", 0, 0.2902, 0.5954]], "relaxed_in": "r²SCAN", "starting_structure": "a guess, made by putting other elements into a known structure and scaling its cell"}, "values": {"unscreened_plasma_energy_of_free_electrons_eV": 3.24, "least_unscreened_plasma_energy_over_polarisations_eV": 2.5, "polarisation_of_plasmon_and_onset": "along a", "lowest_plasmon_eV": 3.97, "interband_onset_eV": null, "width_of_clear_window_above_plasmon_eV": 0.0, "reflectance_percent": {"450 nm": 58, "550 nm": 62, "633 nm": 62, "650 nm": 62}, "permittivity_at_633_nm": {"ε1": -7.8, "ε2": 14}, "interband_ε2": {"0.5 eV": 73, "0.75 eV": 46, "1 eV": 38, "1.25 eV": 28, "1.5 eV": 19, "2 eV": 14, "3 eV": 5.8, "5 eV": 5.1}, "plasmonic_quality_−ε1/ε2_at_633_nm": 0.54, "colour_CIELAB": {"L*": 82, "a*": 0, "b*": 2, "C*": 2}, "sunlight_absorbed_by_an_opaque_piece_percent": 35, "daylight_through_a_10_nm_film_percent": 33, "width_of_hyperbolic_range_eV": 0.0, "absorption_of_a_small_sphere_in_water_um2_per_um3": {"400 to 700 nm": 27, "700 to 1350 nm": 5.4}, "mean_interband_ε2_from_800_to_2500_nm": 38}, "ground_state": {"method": "r²SCAN", "program": "dft", "energy_above_hull_meV_per_atom": 15, "magnetic_order": "none"}, "notes_on_the_results": {"notes": ["The free electrons' plasma energy is 3.24 eV (3.8 along a, 2.5 along b and 3.3 along c). The plasmon is given for light polarised along a, where the crystal conducts best. With the transitions between bands, the lowest plasmon lies at 3.97 eV, where that polarisation's ε₁ rises through zero and ε₂, with the free electrons' part, is 1.8. By axis, the lowest plasmons are: 3.97 eV along a, 7.66 eV (a zero at 0.73 eV is too damped) along b and none under 8 eV (a zero at 4.06 eV is too damped) along c.", "Up to 8 eV, the mean ε₂ of the transitions between bands has a local peak of 5.1 at 5.1 eV. For light polarised along a, the ε₂ of the transitions between bands is already over 1 at 0.3 eV, the lowest energy that is looked at, so no onset is given. It is over 1 at the plasmon, so no clear window, in which it would stay under 1, opens there.", "At 633 nm, by axis, ε is −12 + 15i along a, −4.0 + 17i along b and −7.5 + 11i along c. Depending on the polarisation, it reflects 68% along a, 56% along b and 61% along c, a contrast of 12 points.", "Between 0.5 and 5 eV, a small sphere of it in water absorbs with its most prominent peak at 3.60 eV, where its cross-section for each volume is 100 μm² per μm³ and ε is −2.9 + 3.3i for the polarisation that absorbs most. The sphere's plasmon needs ε₁ near −3.5 and a small ε₂.", "From 4.79 eV to 5.26 eV, ε₁ is negative for one polarisation and positive for another, and that is the widest of several such stretches. But to count as hyperbolic it has to be larger in size than ε₂ in both, and no such range is 0.05 eV wide. Within that stretch it comes nearest at 5.17 eV, where ε is 0.62 + 6.0i along a, −0.39 + 4.1i along b and −0.19 + 5.1i along c.", "The remaining notes are on the crystal's structure and ground state.", "The crystal's relaxation moved far from the starting structure."]}, "run_times": {"this_property": ["r²SCAN single point with independent-particle optics (16 atoms, 160 k-points, 40-point k-mesh for the optics, 256 bands, k·p interpolation between the k-points): 99 s on 16 vCPUs (Intel Xeon)."]}}